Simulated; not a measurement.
{"formula": "HfTe2", "space_group": "P-3m1", "property": "relaxed structure and ground state", "method": {"name": "r²SCAN", "program": "VASP 6.6.1", "in_general": "The crystal is relaxed with density functional theory in VASP, a plane-wave PAW code, using r²SCAN, a meta-GGA functional, with spin. DFT starts from a learned potential's guess (PET-MAD or PET-OMat) where that lies near the starting structure, and from the starting structure too where the guess goes far. A few collinear magnetic orders are tried wherever a moment survives, and the relaxation keeps the starting symmetry unless such an order lowers it. All this is at 0 K, for perfectly ordered crystals, without zero-point energy, spin–orbit coupling, a Hubbard U or long-range dispersion forces. VASP gives the energies, forces and stresses, and our own optimiser moves the atoms and the cell, with the stress corrected for the finite cutoff.", "caveats": ["In tests, the formation energies of hafnium's oxides and nitrides differed by up to 0.07 eV per atom between programs that used the same functional."]}, "values": {"volume_Å3_per_atom": 32.37, "density_g_per_cm3": 7.42, "formation_energy_eV_per_atom": -0.994, "cohesive_energy_eV_per_atom": 4.65, "band_gap_eV": 0.0, "magnetic_order": "none"}, "structure": {"cell": {"a": 4.003, "c": 6.999}, "sites": [["Hf", "1a", 0, 0, 0], ["Te", "2d", "1/3", "2/3", 0.248]], "relaxed_in": "r²SCAN", "starting_structure": "a calculated one from the Materials Project", "before_relaxation": {"space_group": "P-3m1", "cell": {"a": 3.992, "c": 7.032}, "sites": [["Hf", "1a", 0, 0, 0], ["Te", "2d", "1/3", "2/3", 0.2473]]}}, "notes_on_the_results": {"notes": ["Relaxed HfTe₂: space group P-3m1, 3 atoms in the primitive cell, 32.37 Å³ per atom, 7.42 g/cm³", "Neighbours: Hf has 6 Te at 2.89 Å [HfTe₆ octahedron]. Te has 3 Hf at 2.89 Å.", "The strongest bonds, judged by their lengths, form layers, and the shortest contact between those is Te–Te at 4.22 Å.", "Formation energy: −0.994 eV per atom, from hcp Hf (space group P6_3/mmc) and trigonal Te (space group P3_121).", "Magnetism: no moments. No lower state came from starting with parallel spins.", "Band gap (r²SCAN): none, as the valence and conduction bands overlap, by at least 0.11 eV. The density of states at the Fermi level, averaged over about 0.1 eV, is 0.09 per eV per atom."]}, "run_times": {"this_calculation": ["VASP, r²SCAN single point, 3 runs (3 atoms, light settings): from 28 s (288 k-points) to 73 s (288 k-points, spin-polarised) on 4 vCPUs (AMD EPYC), summing to 2.3 min.", "The learned potential PET-OMat, finite-difference Hessian to precondition DFT's relaxation, 2 runs (3 atoms): 9 to 12 s each on 4 vCPUs (AMD EPYC).", "VASP, r²SCAN relaxation (3 atoms, 243 k-points, 4 steps): 2.0 min on 4 vCPUs (AMD EPYC).", "VASP, r²SCAN relaxation (3 atoms, 1,352 k-points, 3 steps): 2.0 min on 16 vCPUs (AMD EPYC).", "VASP, r²SCAN single point with band energies (3 atoms, 576 k-points, bands at 638 k-points): 5.2 min on 4 vCPUs (AMD EPYC).", "Together these used 71 vCPU-minutes."]}}